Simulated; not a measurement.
{"formula": "PdRh3Te6", "space_group": "R3", "property": "relaxed structure and formation energy", "method": {"name": "r²SCAN", "program": "dft", "known_error": "On compounds other than oxides and halides in our tests, it missed measured formation enthalpies by 0.06 eV per atom and volumes by 1.6% on average. Its competing phases and elements may have used any of our builds. Put on one zero, their energies agreed within 0.13 meV per atom in nine of ten, but about one magnetic run in fifty ended in another state."}, "notes": ["A learned potential took the relaxation's first steps, and DFT finished it. No distortion of lower symmetry was looked for, except any that an order of spins or orbitals brings, so the crystal may be unstable against one.", "The values with spin–orbit coupling rest on a further run, with no atom moved. All the others leave it out.", "The hull is built from a list of measured and predicted phases of these elements, in the same method. Most of those were relaxed by a learned potential and then loosely by DFT, which in a few left the potential's cell as it was.", "In our tests the cohesive energies of 22 transition metals missed by 0.4 eV per atom on average, and a compound carries its elements' errors in proportion.", "The states at the Fermi level are averaged over about 0.1 eV.", "A label such as Rh1 counts that element's sites, in the structure's order.", "The formation energy is relative to fcc Pd (ferromagnetic in r²SCAN, unlike the real metal; the moments lower that metal by about 10 meV per Pd atom), fcc Rh and trigonal Te.", "Our list of phases has no other structure of this formula, so none was compared."], "values": {"formation_energy_eV_per_atom": -0.385, "energy_above_hull_meV_per_atom": 63, "cohesive_energy_eV_per_atom": 3.79, "band_gap_eV": 0.0, "states_at_fermi_level_per_eV_per_atom": 0.59, "unenhanced_sommerfeld_coefficient_mJ_per_K2_per_mol_of_atoms": 1.4, "density_g_per_cm3": 8.28, "volume_Å3_per_atom": 23.68, "magnetic_order": "none", "formation_energy_with_spin_orbit_eV_per_atom": -0.379, "band_gap_with_spin_orbit_eV": 0.0, "states_at_fermi_level_with_spin_orbit_per_eV_per_atom": 0.53, "dimensions_of_bonding": 3, "is_polar": true, "nearest_neighbours_Å": {"Rh–Te": 2.64, "Pd–Te": 2.69}, "neighbours": {"Pd": "6 Te (3 at 2.69 and 3 at 2.76 Å) [PdTe₆ octahedron, angles 82 to 102°]", "Rh1": "6 Te (3 at 2.64 and 3 at 2.71 Å) [RhTe₆ octahedron, angles 83 to 102°]", "Rh2": "6 Te (3 at 2.64 and 3 at 2.69 Å) [RhTe₆ octahedron, angles 82 to 102°]", "Rh3": "6 Te (3 at 2.65 and 3 at 2.72 Å) [RhTe₆ octahedron, angles 81 to 102°]", "Te1": "3 Rh (1 at 2.64, 1 at 2.65 and 1 at 2.71 Å) and 1 Pd at 2.76 Å", "Te2": "3 Rh (1 at 2.64, 1 at 2.69 and 1 at 2.72 Å) and 1 Pd at 2.69 Å"}, "shortest_distances_of_other_pairs_Å": {"Pd–Rh": 3.54, "Rh–Rh": 3.55}, "lowest_mixture_of_other_formulas": [{"formula": "RhTe2", "space_group": "C2/m", "share_of_atoms": 0.6, "formation_energy_eV_per_atom": -0.469, "structure_is_by_analogy": true}, {"formula": "Rh3Te4", "space_group": "C2/m", "share_of_atoms": 0.233, "formation_energy_eV_per_atom": -0.429, "structure_is_from": "the Materials Project"}, {"formula": "Pd3Te2", "space_group": "R32", "share_of_atoms": 0.167, "formation_energy_eV_per_atom": -0.398, "structure_is_from": "OQMD"}], "energy_above_that_mixture_meV_per_atom": 63}, "structure": {"cell": {"a": 6.814, "c": 17.664}, "sites": [["Pd", "3a", 0, 0, 0], ["Rh", "3a", 0, 0, 0.2005], ["Rh", "3a", 0, 0, 0.5009], ["Rh", "3a", 0, 0, 0.7018], ["Te", "9b", 0.0002, 0.6946, 0.1022], ["Te", "9b", 0.0369, 0.3648, 0.2669]], "relaxed_in": "r²SCAN", "before_relaxation": {"source": "a calculated one from the Alexandria database", "space_group": "R3", "cell": {"a": 6.884, "c": 17.514}, "sites": [["Pd", "3a", 0, 0, 0], ["Rh", "3a", 0, 0, 0.2027], ["Rh", "3a", 0, 0, 0.5011], ["Rh", "3a", 0, 0, 0.7046], ["Te", "9b", 0.0002, 0.695, 0.1034], ["Te", "9b", 0.0378, 0.3652, 0.2684]]}}, "notes_on_the_results": {"notes": ["Through its 6 Te, Pd shares a face with 1 Rh, edges with 3 Rh, and corners with 9 Rh. Through its 6 Te, Rh1 shares a face with 1 Pd, edges with 3 Rh, and corners with 3 Pd and 6 Rh (Rh–Te–Rh 132 to 134°). Through its 6 Te, Rh2 shares a face with 1 Rh, edges with 3 Rh, and corners with 6 Pd and 3 Rh (Rh–Te–Rh 120°). Through its 6 Te, Rh3 shares a face with 1 Rh, edges with 3 Pd, and corners with 9 Rh (Rh–Te–Rh 120 to 134°).", "The RhTe₂ in the mixture lies 37 meV per atom below a measured form, which is in space group Pa-3 (COD 4124648).", "No lower state came from starting with parallel or opposed spins."]}, "run_times": {"relaxation_and_ground_state": ["The learned potential PET-MAD, first guess at the structure, which DFT may not use (10 atoms): 14 s on 4 vCPUs (Intel Xeon).", "r²SCAN single point, 10 runs (10 atoms): from 18 s (5×5×5 k-mesh, light settings) to 39 s (5×5×5 k-mesh, spin-polarised, light settings) on 4 vCPUs (Intel Xeon), summing to 5.0 min.", "r²SCAN single point, 4 runs: from 13 s (10 atoms, 432 k-points) to 67 s (20 atoms, 100 k-points, spin-polarised, light settings) on 16 vCPUs (AMD EPYC), summing to 1.9 min.", "r²SCAN relaxation (10 atoms, 196 k-points, 5 steps): 9 s on 16 vCPUs (AMD EPYC).", "r²SCAN single point with band energies (10 atoms, 6×6×6 k-mesh, bands at 172 k-points): 22 s on 16 vCPUs (AMD EPYC).", "r²SCAN single point with density of states (10 atoms, 98 k-points, 784-point k-mesh for the density of states): 17 s on 16 vCPUs (AMD EPYC).", "r²SCAN+SOC single point with density of states (10 atoms, 98 k-points, 784-point k-mesh for the density of states): 39 s on 16 vCPUs (AMD EPYC).", "Together these used 74 vCPU-minutes."]}}